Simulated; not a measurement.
{"formula": "Sc3NpS6", "space_group": "P2_1/m", "property": "electric field gradients and quadrupole couplings", "method": {"name": "r²SCAN", "program": "dft", "known_error": "In our tests on 74 crystals, none a known magnet or with a U, 83 quadrupole couplings lay typically 10% from the measured ones, but small ones can be far off, and in four salts with nearly degenerate d orbitals Fe's Mössbauer splittings were mostly 1.6 to 3 times too large."}, "notes": ["The gradients are for atoms at rest. Vzz is the tensor's principal value of largest size. A coupling is the size of eQVzz/h, for the isotope's tabulated quadrupole moment Q (Stone, IAEA, INDC(NDS)-0833, 2021). A site's number counts its element's sites in the structure's order.", "Spin–orbit coupling is left out, which can move the gradients at and beside Np. In our tests it moved some heavy elements' by next to nothing, and Bi's in Bi₂Se₃ by over half.", "The gradients are those of the magnetic state, whose order, uneven filling of the orbitals or slight distortion can give a site a gradient or an asymmetry that the structure's symmetry forbids. Where it makes a site's atoms differ, the largest is given. An NQR line leaves out the hyperfine field of that order, which would split it.", "The remaining notes are on the crystal's structure and ground state.", "A partly filled 5f shell has several states in r²SCAN, and a calculation can end in one that is up to 0.1 eV per atom above the lowest, with another gap and another ranking of the magnetic orders.", "The ground state's moments on neptunium are the spins alone, without the orbital moments that spin–orbit coupling brings. The real moments on neptunium, and their order, may be quite different, or they may vanish.", "r²SCAN puts the filled 5f levels of neptunium too high and the empty ones too low, so the real gap may be much wider than r²SCAN's.", "The ground state's two gaps alone don't show whether spin–orbit coupling has inverted the bands.", "With spin–orbit coupling a gap in r²SCAN is usually too narrow, unless the bands are inverted, so it needn't be nearer the real one than the gap without.", "r²SCAN can choose the wrong magnetic order, or give one to a crystal that really has none."], "caution": "Some of these results are doubtful; see the notes after them.", "values": {"sites": {"Sc1": {"Vzz_1e21_V_per_m2": 0.88, "asymmetry": 0.74, "Vzz_axis": "along a", "isotope": "45Sc", "quadrupole_coupling_size_MHz": 4.66, "highest_NQR_line_MHz": 0.941}, "Sc2": {"Vzz_1e21_V_per_m2": 0.82, "asymmetry": 0.24, "Vzz_axis": "at 63° to its shortest bond (to S)", "isotope": "45Sc", "quadrupole_coupling_size_MHz": 4.35, "highest_NQR_line_MHz": 0.926}, "Sc3": {"Vzz_1e21_V_per_m2": -1.91, "asymmetry": 0.56, "Vzz_axis": "at 50° to its shortest bond (to S)", "isotope": "45Sc", "quadrupole_coupling_size_MHz": 10.1, "highest_NQR_line_MHz": 2.1}, "Np": {"Vzz_1e21_V_per_m2": null}, "S1": {"Vzz_1e21_V_per_m2": 0.59, "asymmetry": 0.94, "isotope": "33S", "quadrupole_coupling_size_MHz": 0.998, "highest_NQR_line_MHz": 0.568}, "S2": {"Vzz_1e21_V_per_m2": -0.97, "asymmetry": 0.64, "isotope": "33S", "quadrupole_coupling_size_MHz": 1.63, "highest_NQR_line_MHz": 0.872}, "S3": {"Vzz_1e21_V_per_m2": -2.94, "asymmetry": 0.13, "isotope": "33S", "quadrupole_coupling_size_MHz": 4.93, "highest_NQR_line_MHz": 2.47}, "S4": {"Vzz_1e21_V_per_m2": -2.56, "asymmetry": 0.14, "isotope": "33S", "quadrupole_coupling_size_MHz": 4.29, "highest_NQR_line_MHz": 2.15}, "S5": {"Vzz_1e21_V_per_m2": 1.21, "asymmetry": 0.94, "isotope": "33S", "quadrupole_coupling_size_MHz": 2.04, "highest_NQR_line_MHz": 1.16}, "S6": {"Vzz_1e21_V_per_m2": -1.89, "asymmetry": 0.24, "isotope": "33S", "quadrupole_coupling_size_MHz": 3.17, "highest_NQR_line_MHz": 1.6}}}, "structure": {"cell": {"a": 10.67, "b": 3.797, "c": 10.841, "beta": 109.45}, "sites": [["Sc", "2e", 0.0532, 0.25, 0.1633], ["Sc", "2e", 0.3411, 0.25, 0.9111], ["Sc", "2e", 0.8218, 0.25, 0.4999], ["Np", "2e", 0.446, 0.25, 0.3011], ["S", "2e", 0.0239, 0.25, 0.3874], ["S", "2e", 0.1091, 0.25, 0.9434], ["S", "2e", 0.3772, 0.25, 0.5371], ["S", "2e", 0.5816, 0.25, 0.9123], ["S", "2e", 0.7019, 0.25, 0.2496], ["S", "2e", 0.7729, 0.25, 0.7321]], "relaxed_in": "r²SCAN", "starting_structure": "a calculated one from the Alexandria database"}, "ground_state": {"method": "r²SCAN", "program": "dft", "energy_above_hull_meV_per_atom": 15, "magnetic_order": "ferromagnetic", "kind_of_order_is_decided_in_this_method": false}, "notes_on_the_results": {"notes": ["In 10²¹ V/m², Vzz comes out as +8.53 (asymmetry 0.35) at Np. That isn't given as a value, since the f shell may be partly filled, and this calculation can't be relied on for which of its orbitals are filled.", "Where the asymmetry is near 1, Vzz's sign and axis say little.", "The remaining notes are on the crystal's structure and ground state.", "The magnetic order is undecided, since the lowest states are too close to rank with confidence."]}, "run_times": {"this_property": ["r²SCAN single point with electric field gradients (20 atoms, 100 k-points, spin-polarised): 90 s on 16 vCPUs (Intel Xeon)."]}}